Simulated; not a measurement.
{"formula": "KClO2", "space_group": "Cmcm", "property": "relaxed structure and formation energy", "method": {"name": "r²SCAN", "program": "dft", "known_error": "On oxides and halides in our tests, it missed measured formation enthalpies by 0.07 eV per atom and volumes by 1% on average. Its competing phases and elements may have used any of our builds. Put on one zero, their energies agreed within 0.13 meV per atom in nine of ten, but about one magnetic run in fifty ended in another state."}, "notes": ["A learned potential took the relaxation's first steps, and DFT finished it. No distortion of lower symmetry was looked for, except any that an order of spins or orbitals brings, so the crystal may be unstable against one.", "The hull is built from a list of measured and predicted phases of these elements, in the same method. Most of those were relaxed by a learned potential and then loosely by DFT, which in a few left the potential's cell as it was.", "The formation energy is relative to bcc K, Cl₂ molecules and O₂ molecules.", "Our list of phases has no other structure of this formula, so none was compared.", "The gap in r²SCAN is typically 20 to 30% too narrow, by our tests."], "structure": {"cell": {"a": 6.148, "b": 6.329, "c": 7.337}, "sites": [["K", "4a", 0, 0, 0], ["Cl", "4c", 0, 0.4693, 0.25], ["O", "8g", 0.2071, 0.3231, 0.25]], "relaxed_in": "r²SCAN", "before_relaxation": {"source": "a measured one from the Crystallography Open Database", "space_group": "Cmcm", "cell": {"a": 6.145, "b": 6.38, "c": 7.375}, "sites": [["K", "4a", 0, 0, 0], ["Cl", "4c", 0, 0.4686, 0.25], ["O", "8g", 0.2063, 0.3247, 0.25]]}}, "values": {"formation_energy_eV_per_atom": -0.772, "energy_above_hull_meV_per_atom": 362, "cohesive_energy_eV_per_atom": 2.73, "band_gap_eV": 2.63, "gap_is_direct": false, "least_direct_gap_eV": 3.38, "density_g_per_cm3": 2.48, "volume_Å3_per_atom": 17.85, "magnetic_order": "none", "dimensions_of_bonding": 3, "is_polar": false, "nearest_neighbours_Å": {"Cl–O": 1.57, "K–O": 2.8}, "neighbours": {"K": "8 O (4 at 2.80 and 4 at 3.03 Å)", "Cl": "2 O at 1.57 Å (108° apart)", "O": "1 Cl at 1.57 Å and 4 K (2 at 2.80 and 2 at 3.03 Å)"}, "shortest_distances_of_other_pairs_Å": {"K–K": 3.67}, "lowest_mixture_of_other_formulas": [{"formula": "O2", "space_group": "C2/m", "share_of_atoms": 0.5, "formation_energy_eV_per_atom": -0.028, "structure_is_from": "the Materials Project"}, {"formula": "KCl", "space_group": "Fm-3m", "share_of_atoms": 0.5, "formation_energy_eV_per_atom": -2.238, "structure_is_from": "the Materials Project"}], "energy_above_that_mixture_meV_per_atom": 362}, "measured": ["Measured at an unlisted temperature: a = 6.145 Å, b = 6.380 Å and c = 7.375 Å (Smolentsev and Naumov, Acta Crystallographica C, 2005; COD 2014618). The relaxed volume is 1.3% smaller. In the measured cell, the relaxed fractional coordinates put every atom within 0.02 Å of its measured place.", "Measured: volume 18.07 Å³/atom (293 K, diffraction)."], "notes_on_the_results": {"notes": ["The relaxed crystal is itself among the listed phases, one from the Materials Project, and the Materials Project or the COD lists a sample in its space group.", "No moments survive from a start with parallel spins.", "The band gap is indirect, from Γ to the zone-boundary point k = (0, 1, 0). The least direct gap lies at the zone-boundary point k = (0.5, 0.5, 0). Here k is in the reciprocal axes of the conventional cell."]}, "run_times": {"relaxation_and_ground_state": ["r²SCAN single point, 2 runs (8 atoms): 13 s (72 k-points, spin-polarised) and 17 s (300 k-points) on 4 vCPUs (Intel Xeon).", "r²SCAN relaxation (8 atoms, 72 k-points, 7 steps): 5 s on 4 vCPUs (AMD EPYC 9R45).", "r²SCAN single point with band energies, 2 runs (8 atoms, 75 k-points): 5 s (bands at 100 k-points) and 8 s (bands at 37 k-points) on 4 vCPUs.", "Together these used 3.2 vCPU-minutes."]}}